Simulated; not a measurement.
{"formula": "Ag2CuGeS4", "space_group": "I-4", "property": "optical response and colour of a metal", "method": {"name": "r²SCAN", "program": "dft", "known_error": "In our tests on 21 metals, its reflectance near 633 nm missed the measured one by 4 percentage points in the median, but by 19 to 28 in copper, TiN and AuAl₂, and in an earlier test by 38 in VN."}, "notes": ["The spectrum is that of independent particles, without local fields or spin–orbit coupling. The free electrons' damping isn't calculated, but taken as 0.1 eV. The transitions between bands are smeared by 0.1 eV, and their lifetimes, which would smooth peaks and dips, are left out.", "A reflectance is a flat surface's at normal incidence, and the colour is that of its mirror reflection in daylight. They and ε are means over polarisations. The film is free-standing and has that mean ε, and the sunlight is AM1.5G. The sphere is far smaller than the wavelength, and a value for a range is a mean over photon energy.", "r²SCAN puts the filled d bands of Ag too high, so any transitions from them begin too low, in a true metal by some tenths of an eV.", "The lowest plasmon is taken as the first energy at which ε₁ rises through zero with an ε₂ under 2, or under 5 if that zero is sharp. The strongest peak of energy loss can lie far higher."], "caution": "The crystal's structure or ground state is in some doubt; see the notes after the results.", "structure": {"cell": {"a": 5.63, "c": 10.469}, "sites": [["Ag", "2a", 0, 0, 0], ["Ag", "2c", 0, 0.5, 0.25], ["Cu", "2b", 0, 0, 0.5], ["Ge", "2d", 0, 0.5, 0.75], ["S", "8g", 0.2098, 0.2539, 0.6252]], "relaxed_in": "r²SCAN", "starting_structure": "a calculated one from the Alexandria database"}, "values": {"unscreened_plasma_energy_of_free_electrons_eV": 2.29, "least_unscreened_plasma_energy_over_polarisations_eV": 2.15, "polarisation_of_plasmon_and_onset": "none, as they are those of the mean ε", "lowest_plasmon_eV": 1.33, "interband_onset_eV": null, "width_of_clear_window_above_plasmon_eV": 0.0, "reflectance_percent": {"450 nm": 20, "550 nm": 18, "633 nm": 12, "650 nm": 11}, "permittivity_at_633_nm": {"ε1": 4.2, "ε2": 0.71}, "interband_ε2": {"0.5 eV": 20, "0.75 eV": 8.0, "1 eV": 4.2, "1.25 eV": 1.7, "1.5 eV": 1.0, "2 eV": 0.6, "3 eV": 2.3, "5 eV": 6.9}, "colour_CIELAB": {"L*": 49, "a*": -10, "b*": -5, "C*": 11}, "sunlight_absorbed_by_an_opaque_piece_percent": 73, "daylight_through_a_10_nm_film_percent": 84, "width_of_hyperbolic_range_eV": 0.0, "absorption_of_a_small_sphere_in_water_um2_per_um3": {"400 to 700 nm": 5.2, "700 to 1350 nm": 16}, "mean_interband_ε2_from_800_to_2500_nm": 5.4}, "ground_state": {"method": "r²SCAN", "program": "dft", "energy_above_hull_meV_per_atom": 18, "magnetic_order": "none", "kind_of_order_is_decided_in_this_method": false}, "notes_on_the_results": {"notes": ["The free electrons' plasma energy is 2.29 eV (2.4 across c and 2.1 along c). With the transitions between bands, the lowest plasmon lies at 1.33 eV, where the mean ε₁ rises through zero and ε₂, with the free electrons' part, is 1.6. By axis, the lowest plasmons are: 1.33 eV across c and 1.32 eV along c.", "Up to 8 eV, the mean ε₂ of the transitions between bands has local peaks of 2.9 at 2.6 eV and 7.3 at 5.2 eV. It is already over 1 at 0.3 eV, the lowest energy that is looked at, so no onset is given. But it falls under 1 higher up. Counting only energies below 5 eV, it stays there longest from 1.73 eV, and that stretch ends at 2.32 eV. It is over 1 at the plasmon, so no clear window, in which it would stay under 1, opens there.", "Between 0.5 and 5 eV, a small sphere of it in water absorbs with its most prominent peak at 1.14 eV, where its cross-section for each volume is 40 μm² per μm³ and ε is −2.8 + 2.1i for the polarisation that absorbs most. The sphere's plasmon needs ε₁ near −3.5 and a small ε₂.", "The remaining notes are on the crystal's structure and ground state.", "The magnetic order is undecided, since the lowest states are too close to rank with confidence."]}, "run_times": {"this_property": ["r²SCAN single point with independent-particle optics (8 atoms, 432 k-points, 96 bands, k·p interpolation between the k-points): 89 s on 4 vCPUs (AMD EPYC)."]}}